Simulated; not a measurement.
{"formula": "Zr5Pb3Sb", "space_group": "P6_3/mcm", "property": "electric field gradients and quadrupole couplings", "method": {"name": "r²SCAN", "program": "dft", "known_error": "In our tests on 74 crystals, 83 quadrupole couplings of various elements lay typically 10% from the measured ones, and within 25% four times in five, though small ones can be far off."}, "notes": ["The gradients are for atoms at rest. Vzz is the tensor's principal value of largest size. A coupling is the size of eQVzz/h, for the isotope's tabulated quadrupole moment Q (Stone, IAEA, INDC(NDS)-0833, 2021). A site's number counts its element's sites in the structure's order.", "Spin–orbit coupling is left out, which can move the gradients at and beside Pb and Sb. In our tests it moved some heavy elements' by next to nothing, and Bi's in Bi₂Se₃ by over half.", "We haven't compared a gradient at Pb with measurement, so the known error doesn't cover it."], "caution": "Some of these results are doubtful; see the notes after them.", "structure": {"cell": {"a": 8.908, "c": 6.055}, "sites": [["Zr", "4d", "1/3", "2/3", 0], ["Zr", "6g", 0.2775, 0, 0.25], ["Pb", "6g", 0.6117, 0, 0.25], ["Sb", "2b", 0, 0, 0]], "relaxed_in": "r²SCAN", "starting_structure": "a calculated one from the Open Quantum Materials Database"}, "values": {"sites": {"Zr1": {"Vzz_1e21_V_per_m2": -1.75, "asymmetry": 0.0, "isotope": "91Zr", "quadrupole_coupling_size_MHz": 7.43, "highest_NQR_line_MHz": 2.23}, "Zr2": {"Vzz_1e21_V_per_m2": 2.55, "asymmetry": 0.04, "isotope": "91Zr", "quadrupole_coupling_size_MHz": 10.8, "highest_NQR_line_MHz": 3.25}, "Pb": {"Vzz_1e21_V_per_m2": 14.9, "asymmetry": 0.91}, "Sb": {"Vzz_1e21_V_per_m2": 24.0, "asymmetry": 0.0, "Vzz_axis": "along c (towards a neighbouring Sb)", "isotope": "121Sb", "quadrupole_coupling_size_MHz": 315, "highest_NQR_line_MHz": 94.4}}}, "ground_state": {"method": "r²SCAN", "program": "dft", "energy_above_hull_meV_per_atom": 0, "magnetic_order": "none"}, "notes_on_the_results": {"notes": ["By Löwdin's projections, Sb's p orbital along the axis of Vzz holds 1.04 electrons, and the two across it 1.26 each on average. These counts move charge from anions to cations, so they compare only between sites with like neighbours, and to about 0.03 electron. In our tests such counts followed large changes of a gradient, but not always those of about 10%.", "At Zr1, Zr2 and Pb, a coarser mesh of k-points may change the gradient by up to a quarter, or by 0.04 × 10²¹ V/m² where it is small.", "Where the asymmetry is near 1, Vzz's sign and axis say little."]}, "run_times": {"this_property": ["r²SCAN single point with electric field gradients, 2 runs (18 atoms): 10 s (288 k-points) and 14 s (539 k-points) on 16 vCPUs (AMD EPYC).", "r²SCAN single point (18 atoms, 288 k-points): 20 s on 16 vCPUs (AMD EPYC).", "Together these used 12 vCPU-minutes."]}}